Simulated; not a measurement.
{"formula": "Mn2Pt9In", "space_group": "P4/mmm", "property": "plasma frequency and Fermi velocity", "method": {"name": "r²SCAN", "program": "The DFT code and BoltzTraP2 26.3.1", "known_error": "In our tests on 28 metals, its plasma frequencies missed the measured ones by 13% in the median and were mostly too high, most of all in the magnets Fe and FeSn, at 1.7 and 2.6 times the measured."}, "notes": ["BoltzTraP2 interpolated the bands from 5000 irreducible k-points. The sums over the Fermi surface are at 300 K, without spin–orbit coupling. The plasma frequency is Drude's, unscreened. All electrons are taken to have one mean free path λ, which isn't calculated. Correlations that make electrons heavier are left out.", "These are the figures of the magnetic order that is given, and can change much with that order.", "The remaining notes are on the crystal's structure and ground state.", "r²SCAN can give a metal moments that are too large, or that the real one lacks, and can choose the wrong order."], "values": {"plasma_frequency_eV": 4.67, "rms_fermi_velocity_1e5_m_per_s": 4.04, "resistivity_times_mean_free_path_1e-16_ohm_m2": 10.3, "lowest_plasma_frequency_eV": 4.17, "highest_plasma_frequency_eV": 4.91, "resistivity_times_mean_free_path_along_best_axis_1e-16_ohm_m2": 9.4, "resistivity_times_mean_free_path_along_worst_axis_1e-16_ohm_m2": 12.8, "spin_polarisation_of_current_percent": 18}, "structure": {"cell": {"a": 3.946, "c": 11.839}, "sites": [["Mn", "2g", 0, 0, 0.3359], ["Pt", "1c", 0.5, 0.5, 0], ["Pt", "2e", 0, 0.5, 0.5], ["Pt", "2h", 0.5, 0.5, 0.3365], ["Pt", "4i", 0, 0.5, 0.1741], ["In", "1a", 0, 0, 0]], "relaxed_in": "r²SCAN", "starting_structure": "a calculated one from the Alexandria database"}, "ground_state": {"method": "r²SCAN", "program": "dft", "energy_above_hull_meV_per_atom": 4, "magnetic_order": "ferromagnetic"}, "notes_on_the_results": {"notes": ["The plasma frequency is 4.91 eV in the ab plane and 4.17 along c, with a root mean square of 4.67.", "The resistivity times λ is 9.40 × 10⁻¹⁶ Ω m² in the ab plane and 12.8 along c, with a harmonic mean of 10.3.", "The mean plasma frequency is 3.59 eV for the majority spin and 2.99 eV for the minority spin, which add in squares. In these sums the two spins have 0.46 and 0.33 states per eV and atom, with root-mean-square velocities of 4.07 and 3.99 × 10⁵ m/s. With one relaxation time, the current's spin polarisation is 18%, in favour of the majority spin."]}, "run_times": {"this_property": ["r²SCAN single point with band energies, 29 runs (12 atoms, 648 k-points, spin-polarised): from 22 s (bands at 56 k-points) to 63 s (bands at 320 k-points) on 16 vCPUs (AMD EPYC), summing to 20 min.", "BoltzTraP2, band interpolation and Boltzmann transport, 5 runs (12 atoms): from 10 s (20 bands, 56 irreducible k-points) to 38 s (21 bands, 1,800 irreducible k-points) on 4 vCPUs (AMD EPYC), summing to 99 s.", "BoltzTraP2, band interpolation and Boltzmann transport (12 atoms, 21 bands, 5,000 irreducible k-points): 3.0 min on 32 vCPUs (AMD EPYC).", "Together these used 7.0 vCPU-hours."]}}